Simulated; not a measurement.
{"formula": "CsRbPtS2", "space_group": "Imm2", "property": "band gap", "method": {"name": "HSE06, without phonons or spin–orbit coupling, but for the values that name the coupling", "program": "dft", "known_error": "In our tests on nine compounds of Pd, Pt or Ir without moments, none an oxide, fluoride or chloride, HSE06 missed the measured gap by 0.3 eV on average, either way."}, "notes": ["HSE06's band edges were sought on its k-mesh, at points where the ground state's bands lie at or near their edges, and where its own levels pointed to a narrower gap. So a place that symmetry doesn't fix is usually taken from those bands, and is only rough.", "The change that spin–orbit coupling makes to the gap is from HSE06 made self-consistent with it.", "Coordinates of k are in the reciprocal axes of the conventional cell."], "structure": {"cell": {"a": 3.664, "b": 7.371, "c": 10.079}, "sites": [["Cs", "2a", 0, 0, 0], ["Rb", "2a", 0, 0, 0.3828], ["Pt", "2b", 0, 0.5, 0.1888], ["S", "4d", 0, 0.206, 0.6892]], "relaxed_in": "r²SCAN+rVV10", "starting_structure": "a calculated one from the Open Quantum Materials Database"}, "values": {"band_gap_eV": 2.38, "gap_type": "indirect", "valence_top_at": "Γ", "conduction_bottom_at": "near k = (0.27, 0.53, 0)", "least_direct_gap_eV": 2.9, "least_direct_gap_at": "zone-boundary point k = (0.5, 0.5, 0.5)", "band_gap_with_spin_orbit_eV": 2.39, "least_direct_gap_with_spin_orbit_eV": 2.87}, "ground_state": {"method": "r²SCAN+rVV10", "program": "dft", "energy_above_hull_meV_per_atom": 10, "band_gap_eV": 1.49, "band_gap_with_spin_orbit_eV": 1.49, "magnetic_order": "none"}, "run_times": {"this_property": ["HSE06 single point with band energies, 2 runs (5 atoms): 9 s (45 k-points, bands at 2 k-points) and 19 s (135 k-points, bands at 8 k-points) on 16 vCPUs.", "HSE06+SOC single point with band energies (5 atoms, 45 k-points, bands at 2 k-points): 31 s on 16 vCPUs (AMD EPYC).", "Together these used 16 vCPU-minutes."]}}